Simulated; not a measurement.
{"material": "Pm-3m ScPt₃(110) on I4/m Nb₅Se₄(100)", "family": "joints between two conductors", "design": {"substrate": "Nb5Se4", "film": "ScPt3", "fit": 1}, "method": "One abrupt interface between two stoichiometric slabs in vacuum, at 0 K, with the film strained to the substrate. Indices are on the axes of each space group's standard setting. Each crystal was relaxed beforehand in r²SCAN+rVV10 in VASP. The learned potential PET-MAD ranked its faces and endings, and with D3 chose the arrangement, and but for magnetic metals and some other magnets set the film's thinning and inner displacements and each slab's far face, which DFT holds as they are. r²SCAN+rVV10 in our DFT code (PAW, 480 eV, dipole correction) relaxed up to 6 Å on each side of the interface, and the same atoms of each slab alone, for up to three pairs of endings. The values are those of the pair with the highest work of separation less the cost of its two cuts, which is the potential's less what the bare slabs gain in DFT.", "check_against_measurements": {"summary": "The works were compared with published values for 30 pairs. The 6 pairs of solid elements, whose values rest on estimated surface energies, were 0.27 J/m² off (root mean square), but the 24 of a metal on a carbide, nitride or boride, mostly measured as liquid drops and then raised by 28% (the median by which the solid metals' calculated surface energies exceed their liquids' measured surface tensions), were 1.3 J/m² too high on average, and their differences hardly beat predicting none (1.15 against 1.26 J/m²). The work functions of 41 faces, nearly all of elements, were 0.31 eV off, and 0.11 eV too low on average. Works between other compounds, and the distance, are unchecked. About a fifth of the library was added after this comparison: most of its magnets, ordered alloys and semimetals, every crystal of over 24 atoms, and those with Pr, Nd or a noble gas.", "properties": {"work of separation": {"bar": "missed, with an error in a change of 1.18 J/m², against a bar of 0.45 and 1.44 for predicting no change", "least_change_taken_as_resolved": "1.45 J/m²"}, "contact potential": {"bar": "missed, with an error in a change of 0.41 eV, against a bar of 0.30 and 0.82 for predicting no change", "least_change_taken_as_resolved": "0.45 eV"}}}, "warnings": ["Nothing tests whether the two crystals would react, or whether this interface could be grown. Other faces, endings or oxygen contents can give very different values."], "caution": "Some of these results are doubtful; see the notes after them.", "substrate": {"formula": "Nb5Se4", "space_group": "I4/m", "lattice_lengths_A": [9.904, 9.904, 3.444], "face": "(100)", "cells_in_the_ending": 1, "outer_planes_before_relaxing": "Se, Nb at 0.9 Å, Nb at 1.5 Å, Se at 2.2 Å", "bare_work_function_eV": 4.08}, "film": {"formula": "ScPt3", "space_group": "Pm-3m", "lattice_lengths_A": [3.973, 3.973, 3.973], "face": "(110)", "cells_in_the_ending": 1, "outer_planes_before_relaxing": "Pt₂, ScPt at 1.4 Å, Pt₂ at 2.8 Å", "note": "The lattice lengths are the unstrained crystal's, and the bare levels the strained film's.", "bare_work_function_eV": 4.81}, "fit": "3 cells of ScPt₃(110) on 2 of Nb₅Se₄(100), with [1-11] along [001], in 68.2 Å² and 114 atoms; the film is strained by +1.8% and +0.1% in the plane and −0.4% along its normal", "values": {"work_of_separation_J_per_m2": 1.69, "shortest_distance_across_A": 2.41, "contact_potential_eV": 0.74}, "standard_errors": {}, "definitions": {"work_of_separation_J_per_m2": "The energy to part the interface into two relaxed slabs, with the film still strained.", "shortest_distance_across_A": "The shortest distance between an atom of the substrate and one of the film.", "contact_potential_eV": "The film's work function less the substrate's, on the bare faces that join."}, "search": ["the learned potential PET-MAD, with D3's dispersion, relaxed 32 placings of 2 pairs of endings, and has a work of separation of 2.11 J/m² for this one", "Nb₅Se₄ ends, before relaxing and in one cell of its face, in Se, Nb at 0.9 Å, Nb at 1.5 Å, Se at 2.2 Å", "ScPt₃ ends, before relaxing and in one cell of its face, in Pt₂, ScPt at 1.4 Å, Pt₂ at 2.8 Å"], "other_endings": ["in the same DFT with ScPt₃ ending in ScPt, Pt₂ at 1.4 Å, ScPt at 2.8 Å, which ranks 0.65 J/m² behind: contact potential −0.31 eV and work of separation 1.03 J/m² (its joined cell's furthest atom, of Pt, moved 1.55 Å; less sure, for a rearranged joined cell)"], "bonding": "shortest distance across 2.41 Å (Pt–Se, the film's atom first); contacts within 1.17 times their covalent radii and 0.7 Å of both atoms' shortest: Pt–Se 5.9 per nm² at 2.41–2.83 Å, Pt–Nb 17.6 per nm² at 2.50–2.98 Å, Sc–Se 1.5 per nm² at 3.08 Å", "structure": {"cell_A": [[6.889, 0.0, 0.0], [0.0, 9.904, 0.0], [0.0, 0.0, 43.2]], "symbols": "Se Nb Nb Se Nb Se Nb Nb Se Se Nb Nb Se Nb Se Nb Nb Se Se Nb Nb Se Nb Se Nb Nb Se Se Nb Nb Se Nb Se Nb Nb Se Se Nb Nb Se Nb Se Nb Nb Se Se Nb Nb Se Nb Se Nb Nb Se Sc Pt Pt Pt Sc Pt Pt Pt Sc Pt Pt Pt Sc Pt Pt Pt Sc Pt Pt Pt Sc Pt Pt Pt Sc Pt Pt Pt Sc Pt Pt Pt Sc Pt Pt Pt Sc Pt Pt Pt Sc Pt Pt Pt Sc Pt Pt Pt Sc Pt Pt Pt Sc Pt Pt Pt Sc Pt Pt Pt", "substrate_atoms": 54, "positions_from_the_learned_potential_A": [[3.45, 0.7, 6.93], [1.72, 9.03, 8.32], [1.73, 1.6, 8.8], [0.0, 7.3, 9.55], [0.01, 9.89, 10.34], [3.45, 2.72, 10.6], [1.73, 7.97, 11.51], [1.73, 1.34, 12.11], [1.72, 5.5, 12.32], [0.0, 9.38, 13.05], [0.0, 3.68, 13.15], [0.0, 6.89, 13.86], [1.72, 2.16, 14.54], [1.72, 4.95, 15.11], [1.72, 7.74, 15.69], [0.0, 3.02, 16.37], [6.89, 6.22, 17.08], [3.42, 0.48, 17.13], [1.72, 4.42, 17.88], [1.72, 8.62, 18.19], [1.74, 1.93, 18.67], [6.85, 7.09, 19.64], [0.0, 0.03, 19.97], [3.51, 2.84, 20.51], [1.78, 8.03, 21.3], [1.67, 1.47, 21.81], [6.84, 9.68, 22.54], [0.01, 0.7, 6.93], [5.17, 9.03, 8.32], [5.17, 1.6, 8.8], [3.45, 7.3, 9.55], [3.45, 9.89, 10.34], [0.0, 2.72, 10.6], [5.17, 7.97, 11.51], [5.17, 1.34, 12.11], [5.17, 5.5, 12.32], [3.45, 9.38, 13.05], [3.45, 3.68, 13.15], [3.44, 6.89, 13.86], [5.17, 2.16, 14.54], [5.17, 4.95, 15.11], [5.17, 7.74, 15.69], [3.44, 3.02, 16.37], [3.45, 6.22, 17.08], [0.02, 0.5, 17.19], [5.16, 4.41, 17.87], [5.18, 8.61, 18.17], [5.13, 1.89, 18.61], [3.51, 7.08, 19.61], [3.45, 0.06, 19.9], [6.81, 2.82, 20.45], [5.14, 7.63, 21.8], [5.24, 2.94, 22.65], [3.47, 9.56, 22.38], [5.32, 7.47, 36.27], [3.02, 9.12, 36.17], [0.71, 8.31, 35.08], [5.34, 0.03, 35.08], [3.02, 9.12, 33.56], [5.32, 7.47, 33.62], [5.33, 0.04, 32.19], [0.72, 8.29, 32.19], [5.32, 7.47, 30.82], [3.02, 9.12, 30.82], [0.73, 8.29, 29.42], [5.32, 0.04, 29.42], [3.0, 9.11, 28.03], [5.31, 7.45, 28.03], [5.33, 0.05, 26.72], [0.67, 8.24, 26.57], [5.24, 7.5, 25.31], [2.9, 9.13, 25.34], [0.49, 7.53, 23.56], [5.07, 0.23, 24.11], [0.73, 0.87, 36.27], [5.32, 2.52, 36.17], [3.0, 1.7, 35.08], [0.75, 3.34, 35.08], [5.32, 2.52, 33.56], [0.73, 0.87, 33.62], [0.73, 3.34, 32.19], [3.02, 1.69, 32.19], [0.73, 0.86, 30.82], [5.32, 2.51, 30.82], [3.02, 1.69, 29.42], [0.73, 3.34, 29.42], [5.34, 2.53, 28.09], [0.74, 0.85, 28.02], [0.76, 3.32, 26.63], [3.03, 1.71, 26.68], [0.67, 0.87, 25.24], [5.34, 2.66, 25.28], [3.03, 2.02, 23.97], [0.68, 3.29, 23.76], [3.02, 4.17, 36.27], [0.73, 5.82, 36.17], [5.3, 5.0, 35.08], [3.04, 6.64, 35.08], [0.72, 5.82, 33.56], [3.02, 4.17, 33.62], [3.03, 6.64, 32.19], [5.31, 4.99, 32.19], [3.02, 4.17, 30.82], [0.73, 5.82, 30.82], [5.32, 4.99, 29.42], [3.02, 6.64, 29.42], [0.73, 5.81, 28.03], [3.03, 4.18, 27.98], [3.0, 6.64, 26.6], [5.33, 5.01, 26.62], [3.18, 4.45, 24.99], [0.77, 5.66, 25.25], [5.5, 5.33, 23.37], [3.18, 6.83, 23.6]], "relaxed_positions_A": [[3.45, 0.7, 6.93], [1.72, 9.03, 8.32], [1.73, 1.6, 8.8], [0.0, 7.3, 9.55], [0.01, 9.89, 10.34], [3.45, 2.72, 10.6], [1.73, 7.97, 11.51], [1.73, 1.34, 12.11], [1.72, 5.5, 12.32], [0.0, 9.38, 13.05], [0.0, 3.68, 13.15], [0.0, 6.89, 13.86], [1.72, 2.16, 14.54], [1.72, 4.95, 15.11], [1.72, 7.74, 15.69], [0.0, 3.02, 16.37], [6.86, 6.22, 17.08], [3.41, 0.53, 17.19], [1.73, 4.41, 17.9], [1.73, 8.64, 18.17], [1.73, 1.92, 18.76], [6.85, 7.08, 19.61], [0.01, -0.01, 20.02], [3.52, 2.77, 20.58], [1.73, 7.93, 21.34], [1.7, 1.42, 21.93], [6.83, 9.62, 22.61], [0.01, 0.7, 6.93], [5.17, 9.03, 8.32], [5.17, 1.6, 8.8], [3.45, 7.3, 9.55], [3.45, 9.89, 10.34], [0.0, 2.72, 10.6], [5.17, 7.97, 11.51], [5.17, 1.34, 12.11], [5.17, 5.5, 12.32], [3.45, 9.38, 13.05], [3.45, 3.68, 13.15], [3.44, 6.89, 13.86], [5.17, 2.16, 14.54], [5.17, 4.95, 15.11], [5.17, 7.74, 15.69], [3.44, 3.02, 16.37], [3.47, 6.23, 17.08], [0.03, 0.54, 17.23], [5.17, 4.38, 17.91], [5.18, 8.61, 18.16], [5.14, 1.89, 18.67], [3.48, 7.09, 19.6], [3.47, -0.01, 19.97], [6.81, 2.78, 20.55], [5.2, 7.59, 21.85], [5.2, 2.98, 22.74], [3.44, 9.42, 22.48], [5.31, 7.57, 36.36], [3.01, 9.22, 36.25], [0.7, 8.4, 35.17], [5.33, 0.13, 35.17], [3.01, 9.21, 33.64], [5.31, 7.57, 33.7], [5.32, 0.13, 32.28], [0.71, 8.39, 32.28], [5.31, 7.56, 30.9], [3.01, 9.21, 30.9], [0.72, 8.39, 29.5], [5.31, 0.13, 29.5], [3.0, 9.21, 28.12], [5.31, 7.55, 28.11], [5.32, 0.15, 26.76], [0.67, 8.34, 26.65], [5.24, 7.59, 25.41], [2.92, 9.23, 25.43], [0.45, 7.49, 23.59], [5.05, 0.41, 24.1], [0.72, 0.96, 36.36], [5.31, 2.61, 36.25], [2.99, 1.8, 35.17], [0.74, 3.43, 35.17], [5.31, 2.61, 33.64], [0.72, 0.96, 33.7], [0.72, 3.43, 32.28], [3.01, 1.79, 32.28], [0.72, 0.96, 30.9], [5.31, 2.61, 30.9], [3.01, 1.78, 29.5], [0.72, 3.43, 29.5], [5.31, 2.62, 28.17], [0.72, 0.95, 28.1], [0.74, 3.42, 26.74], [3.01, 1.8, 26.73], [0.67, 0.97, 25.33], [5.33, 2.75, 25.39], [3.01, 2.12, 24.03], [0.65, 3.36, 23.85], [3.01, 4.26, 36.36], [0.72, 5.91, 36.25], [5.29, 5.1, 35.17], [3.03, 6.73, 35.17], [0.71, 5.91, 33.64], [3.01, 4.26, 33.7], [3.02, 6.74, 32.28], [5.3, 5.09, 32.28], [3.01, 4.26, 30.9], [0.72, 5.91, 30.9], [5.31, 5.09, 29.5], [3.01, 6.74, 29.5], [0.72, 5.91, 28.12], [3.03, 4.27, 28.08], [2.99, 6.75, 26.68], [5.32, 5.11, 26.71], [3.13, 4.49, 25.16], [0.76, 5.74, 25.37], [5.44, 5.35, 23.49], [3.18, 6.89, 23.72]], "largest_force_eV_per_A": 0.046}, "notes_on_the_results": {"known_limit": "The crystals have begun to react or mix, which the values include, where atoms have lost at least half of their shortest bonds to their own crystal and are bonded to the other: 1 Nb of Nb₅Se₄ (from Se to Pt).", "warnings": ["The joined cell has rearranged, moving an atom of Nb in Nb₅Se₄ by 1.9 Å, and another search could end elsewhere."]}, "run_times": ["structure search with the learned potential PET-MAD and D3 (114 atoms): 217 s on 16 vCPUs (AMD EPYC).", "r²SCAN+rVV10 relaxation of a slab in our DFT code, 5 runs (54 to 114 atoms): 38 to 353 s each on 16 vCPUs (AMD EPYC, Intel Xeon).", "r²SCAN+rVV10 single point of a slab in our DFT code, 5 runs (54 to 114 atoms): 70 to 432 s each on 16 vCPUs (AMD EPYC, Intel Xeon)."]}